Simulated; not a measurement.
{"material": "amorphous Si₅₇Mg₄₃ oxynitride with 27% N", "family": "silicate glasses and oxynitrides", "design": {"base": "Si", "second": "Mg", "second_percent": 43, "third": null, "third_percent": 0, "fourth": null, "fourth_percent": 0, "nitrogen": 27}, "nominal_atomic_percent": {"Mg": 18.04, "N": 15.67, "O": 42.37, "Si": 23.92}, "method": "One cell of this glass, which learned potentials quenched from the melt and DFT then relaxed. One cell's values scatter about the glass's. Springs kept the hot anions from pairing. So fast a quench leaves more disorder than a real glass has, and the composition may really crystallise or unmix. VASP then calculated the cells in r²SCAN+rVV10 at one k-point, without spin. A cell counts as relaxed if no force is over 0.15 eV/Å. A learned potential proposes how the ions follow a strain or a field, and directions in which it slides are pinned. That can leave one cell's modulus a fifth too high. The moduli are Voigt's averages, an upper bound. Neighbours are counted within 1.32 times the cation's usual distance to its three nearest anions, and their means are over the cations. The mean bond length averages each kind of bond's median. The formation energy is from the elements' crystals and molecules, whose runs had their own cutoff and k-meshes, with no correction. The electrons' responses are plain r²SCAN's. The spectrum is of independent electrons on a finer mesh, with the empty bands raised by HSE06's shift. Tauc's line is fitted where α is 30,000 to 200,000 per cm, and no gap is given where it ends well below the cells' lowest transitions. The index is at 633 nm, from ε∞ in a finite field, with that spectrum's dispersion.", "check_against_measurements": {"summary": "Against measurements on dense films and bulk glasses of oxides and oxynitrides, this method's mean error, and its root-mean-square error in a change, were: density 1% low and 5% (45 cases); Young's modulus 18% low and 21% (29 cases); index 1% high and 3% (34 cases); dielectric constant κ 3% low and 37% (76 cases); Tauc gap 13% low and 23% (31 cases, and 1 with no value). Over amorphous materials of all sorts, they were 1% high and 2% for 50 bond lengths, and 1% high and 13% for 53 coordination numbers. No formation energy or thermal conductivity was compared.", "properties": {"density": {"bar": "met", "least_change_taken_as_resolved": "12%"}, "Young's modulus": {"bar": "missed, with an error in a change of 21% (23% among films), against a bar of 11% and 64% for predicting no change", "least_change_taken_as_resolved": "26%"}, "refractive index": {"bar": "missed, with an error in a change of 4.1% among films, against a bar of 3.5% and 19% for predicting no change", "least_change_taken_as_resolved": "7%"}, "dielectric constant κ": {"bar": "missed, with an error in a change of 37% (45% among films), against a bar of 15% and 90% for predicting no change", "least_change_taken_as_resolved": "45%"}, "Tauc gap": {"bar": "missed, with an error in a change of 23%, against a bar of 9% and 39% for predicting no change", "least_change_taken_as_resolved": "26%"}, "mean bond length": {"bar": "missed, with an error in a change of 2.7% among films, against a bar of 2% and 22% for predicting no change", "least_change_taken_as_resolved": "4%"}, "mean coordination number": {"bar": "missed, with an error in a change of 13% (15% among films), against a bar of 10% and 69% for predicting no change", "least_change_taken_as_resolved": "17%"}}}, "atoms_in_the_cell": {"Mg": 18, "N": 16, "O": 42, "Si": 24}, "density_g_per_cm3": 2.947, "youngs_modulus_gpa": 125.072, "mean_coordination": 4.429, "mean_bond_length_angstrom": 1.87, "formation_energy_ev_per_atom": -2.428, "static_dielectric_constant": 9.012, "refractive_index": 1.734, "tauc_gap_ev": 5.302, "bulk_modulus_gpa": 89.658, "shear_modulus_gpa": 49.338, "electronic_dielectric_constant": 2.949, "hse06_gap_between_levels_at_gamma_ev": 4.73, "failures": [], "structure_from_the_learned_potential": {"cubic_cell_side_angstrom": 10.456, "positions_angstrom": {"Mg": [[1.972, 5.713, 0.299], [0.424, 7.699, 8.085], [6.784, 2.751, 2.395], [6.071, 4.954, 7.387], [7.342, 5.389, 1.322], [2.623, 2.569, 8.98], [6.5, 7.354, 9.258], [9.069, 10.366, 6.167], [9.413, 10.323, 2.904], [2.823, 9.084, 10.394], [2.642, 4.796, 3.634], [6.623, 1.054, 5.012], [3.708, 1.801, 3.543], [4.24, 3.472, 6.246], [10.421, 6.38, 2.928], [8.182, 10.427, 10.211], [1.032, 2.042, 5.357], [4.422, 6.99, 1.481]], "N": [[1.938, 0.247, 6.473], [8.654, 6.928, 9.045], [1.24, 1.047, 9.23], [3.678, 7.921, 5.137], [2.35, 9.786, 3.729], [10.155, 3.48, 5.552], [6.412, 4.702, 9.537], [4.244, 9.697, 7.801], [1.331, 5.946, 4.707], [5.406, 5.506, 5.474], [7.049, 10.057, 1.519], [10.392, 0.402, 4.662], [4.474, 0.37, 5.105], [10.208, 5.897, 6.902], [2.192, 4.124, 6.523], [2.578, 6.816, 7.295]], "O": [[7.83, 2.108, 9.037], [7.83, 5.565, 6.915], [4.118, 7.805, 9.598], [1.635, 10.177, 1.135], [1.95, 8.947, 8.604], [1.911, 2.782, 3.543], [4.371, 3.523, 4.207], [9.827, 3.328, 2.851], [7.443, 0.774, 6.775], [5.631, 1.189, 8.761], [4.598, 10.2, 0.238], [10.12, 9.708, 7.737], [7.867, 10.002, 4.411], [3.667, 1.939, 7.27], [9.063, 4.236, 9.036], [1.351, 4.851, 2.038], [7.755, 2.571, 4.168], [2.625, 7.906, 1.594], [0.202, 8.445, 2.712], [9.686, 0.615, 0.893], [4.17, 5.892, 3.105], [1.171, 2.372, 1.048], [6.419, 7.262, 0.9], [4.219, 4.729, 8.16], [6.152, 8.179, 5.088], [4.116, 2.964, 10.162], [1.845, 4.656, 9.125], [7.811, 3.401, 0.902], [0.62, 7.113, 10.132], [6.192, 3.033, 6.919], [3.999, 5.495, 0.325], [9.207, 6.085, 1.301], [8.672, 7.678, 5.405], [5.211, 7.271, 7.411], [1.017, 8.37, 5.679], [4.781, 9.284, 2.78], [6.694, 9.326, 9.236], [7.779, 7.808, 2.973], [8.81, 8.513, 0.592], [5.255, 1.422, 2.374], [8.789, 5.284, 4.341], [6.414, 4.629, 2.849]], "Si": [[2.148, 7.185, 5.599], [5.103, 7.123, 5.751], [2.628, 5.133, 7.806], [1.665, 8.994, 2.336], [7.579, 8.433, 4.441], [0.755, 4.769, 5.908], [9.059, 3.544, 4.297], [8.871, 6.111, 5.758], [7.425, 8.424, 1.488], [0.727, 0.94, 0.379], [5.3, 10.126, 9.111], [7.731, 3.589, 9.779], [3.954, 9.402, 4.233], [9.505, 7.086, 0.051], [1.214, 9.9, 5.072], [5.222, 4.932, 3.885], [9.004, 5.573, 8.157], [4.705, 4.389, 9.837], [5.429, 10.407, 1.702], [1.156, 10.312, 8.044], [6.765, 1.81, 7.797], [0.901, 3.296, 2.329], [3.675, 0.455, 6.674], [3.704, 8.03, 8.051]]}}, "structure_relaxed_by_dft": {"cubic_cell_side_angstrom": 10.419, "positions_angstrom": {"Mg": [[1.983, 5.718, 0.316], [0.403, 7.694, 8.043], [6.752, 2.727, 2.375], [6.051, 4.929, 7.361], [7.341, 5.359, 1.322], [2.627, 2.56, 8.966], [6.491, 7.314, 9.211], [9.017, 10.333, 6.134], [9.342, 10.324, 2.877], [2.776, 9.033, 10.348], [2.651, 4.787, 3.6], [6.572, 1.059, 4.988], [3.673, 1.797, 3.525], [4.223, 3.464, 6.223], [10.382, 6.347, 2.915], [8.167, 10.394, 10.141], [1.021, 2.034, 5.371], [4.422, 6.986, 1.468]], "N": [[1.921, 0.268, 6.442], [8.64, 6.908, 9.012], [1.24, 1.05, 9.2], [3.667, 7.895, 5.141], [2.334, 9.737, 3.714], [10.101, 3.471, 5.54], [6.404, 4.669, 9.496], [4.224, 9.656, 7.774], [1.335, 5.916, 4.69], [5.385, 5.479, 5.461], [7.03, 10.032, 1.502], [10.337, 0.41, 4.634], [4.451, 0.374, 5.08], [10.178, 5.882, 6.874], [2.178, 4.088, 6.516], [2.571, 6.782, 7.276]], "O": [[7.826, 2.08, 8.989], [7.801, 5.552, 6.891], [4.089, 7.773, 9.58], [1.622, 10.14, 1.131], [1.926, 8.921, 8.553], [1.893, 2.782, 3.543], [4.351, 3.513, 4.181], [9.778, 3.325, 2.84], [7.389, 0.742, 6.743], [5.616, 1.183, 8.753], [4.569, 10.149, 0.241], [10.059, 9.695, 7.713], [7.818, 9.988, 4.377], [3.669, 1.933, 7.265], [9.049, 4.213, 8.997], [1.343, 4.851, 2.032], [7.709, 2.555, 4.151], [2.604, 7.862, 1.587], [0.181, 8.401, 2.708], [9.642, 0.627, 0.887], [4.174, 5.891, 3.091], [1.172, 2.377, 1.043], [6.413, 7.228, 0.877], [4.204, 4.699, 8.143], [6.13, 8.152, 5.069], [4.12, 2.933, 10.151], [1.844, 4.629, 9.123], [7.8, 3.367, 0.898], [0.646, 7.109, 10.086], [6.171, 3.017, 6.885], [4.0, 5.471, 0.341], [9.189, 6.063, 1.292], [8.645, 7.676, 5.392], [5.207, 7.231, 7.4], [1.008, 8.343, 5.677], [4.767, 9.23, 2.764], [6.676, 9.278, 9.196], [7.747, 7.779, 2.954], [8.801, 8.499, 0.582], [5.226, 1.412, 2.375], [8.759, 5.281, 4.315], [6.41, 4.606, 2.838]], "Si": [[2.139, 7.156, 5.586], [5.092, 7.094, 5.739], [2.611, 5.104, 7.794], [1.644, 8.953, 2.33], [7.552, 8.415, 4.417], [0.752, 4.744, 5.888], [9.01, 3.534, 4.286], [8.843, 6.105, 5.736], [7.41, 8.399, 1.465], [0.722, 0.948, 0.379], [5.278, 10.079, 9.081], [7.721, 3.559, 9.739], [3.94, 9.363, 4.218], [9.494, 7.073, 0.05], [1.192, 9.868, 5.044], [5.216, 4.917, 3.87], [8.984, 5.554, 8.126], [4.702, 4.364, 9.816], [5.41, 10.365, 1.695], [1.141, 10.294, 8.006], [6.737, 1.792, 7.766], [0.89, 3.295, 2.324], [3.663, 0.455, 6.65], [3.692, 7.989, 8.025]]}}, "run_times": ["melt and quench on the learned potential PET-MAD-S 1.6 (with VASP's single points, to correct its pressure), 6 runs (100 to 105 atoms): 5,631 to 5,945 s each on 4 vCPUs (AMD EPYC).", "r²SCAN+rVV10 relaxation in VASP, 6 runs (100 to 105 atoms): 219 to 577 s each on 16 vCPUs (AMD EPYC).", "r²SCAN response to a field in VASP, 4 runs (100 to 105 atoms): 752 to 1,013 s each on 16 vCPUs (AMD EPYC).", "r²SCAN+rVV10 force constants in VASP, 4 runs (100 to 105 atoms): 408 to 471 s each on 16 vCPUs (AMD EPYC).", "r²SCAN+rVV10 elastic constants in VASP, 6 runs (100 to 105 atoms): 561 to 1,018 s each on 16 vCPUs (AMD EPYC, Intel Xeon).", "HSE06 levels in VASP, 4 runs (100 to 105 atoms): 78 to 95 s each on 16 vCPUs (AMD EPYC, Intel Xeon).", "r²SCAN optical spectrum in VASP, 4 runs (100 to 105 atoms): 375 to 536 s each on 16 vCPUs (AMD EPYC)."]}